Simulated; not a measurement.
{"formula": "CuTa2F12", "space_group": "P-1", "property": "band gap and magnetic moments under pressure", "method": {"name": "r²SCAN+rVV10, from cells of slightly less and more volume with the shape and atoms relaxed, at 0 K", "program": "dft", "known_error": "In our tests of r²SCAN on nine mostly stiff crystals without moments, the gap's dE/d ln V was on average 1.0 eV from the measured one and its dE/dP 7 meV per GPa, though a soft crystal's error per GPa can be many times that, and those tests say nothing of a magnet's slopes."}, "notes": ["Its molecules, chains or layers are only weakly bound to one another, so the modulus, and any slope per GPa, is rough.", "The slopes leave out spin–orbit coupling, which can change them.", "The remaining notes are on the crystal's structure and ground state.", "Without a U, the gap in r²SCAN+rVV10 of a compound with moments on an open d shell can be several times too narrow.", "r²SCAN+rVV10 can choose the wrong magnetic order, or give one to a crystal that really has none."], "caution": "The crystal's structure or ground state is in some doubt; see the notes after the results.", "values": {"gap_slope_with_pressure_meV_per_GPa": -47.3, "gap_slope_with_log_volume_eV": 1.15, "least_direct_gap_slope_with_log_volume_eV": 1.14, "log_moment_slope_with_log_volume": 0.02, "hydrostatic_bulk_modulus_GPa": 24.4}, "structure": {"cell": {"a": 4.951, "b": 5.317, "c": 8.668, "alpha": 75.48, "beta": 87.96, "gamma": 62.98}, "sites": [["Cu", "1a", 0, 0, 0], ["Ta", "2i", 0.2236, 0.5142, 0.728], ["F", "2i", 0.1943, 0.2554, 0.2778], ["F", "2i", 0.1874, 0.2486, 0.9313], ["F", "2i", 0.1938, 0.2623, 0.6244], ["F", "2i", 0.2497, 0.7437, 0.8729], ["F", "2i", 0.29, 0.7452, 0.5494], ["F", "2i", 0.3496, 0.7205, 0.2055]], "relaxed_in": "r²SCAN+rVV10", "starting_structure": "a guess, made by putting other elements into another crystal's structure, and relaxing or resizing it with learned potentials"}, "ground_state": {"method": "r²SCAN+rVV10", "program": "dft", "energy_above_hull_meV_per_atom": 0, "band_gap_eV": 1.42, "band_gap_with_spin_orbit_eV": 1.41, "magnetic_order": "ferromagnetic", "kind_of_order_is_decided_in_this_method": false}, "notes_on_the_results": {"notes": ["With 2% less and more volume (steps of 0.02 in ln V), and the shape and atoms relaxed, in the same magnetic order, the pressure changes by +0.53 and −0.44 GPa, which is a bulk modulus of 24.4 GPa. Each 1% of volume changes a by 0.45%, b by 0.22% and c by 0.37%, and the angles too.", "The r²SCAN+rVV10 gap changes by −24 meV when squeezed and by +22 meV when stretched, so dE/d ln V is 1.15 eV and dE/dP is −47.3 meV per GPa.", "The gap stays direct, so the least direct gap has nearly the same slope.", "The integral of the spin density's size, which is 0.07 μB per atom, changes by −0.05% when squeezed and by +0.04% when stretched, so d ln m/d ln V is 0.02. The net moment doesn't change.", "The remaining notes are on the crystal's structure and ground state.", "The magnetic order is undecided, since the lowest states are too close to rank with confidence."]}, "run_times": {"this_property": ["r²SCAN+rVV10 relaxation in a fixed cell, 9 runs (15 atoms, 224 k-points, spin-polarised): from 26 s (1 step) to 93 s (6 steps) on 16 vCPUs (AMD EPYC), summing to 9.4 min.", "r²SCAN+rVV10 single point with band energies, 3 runs (15 atoms, 224 k-points, spin-polarised): from 26 s to 37 s (both of those: bands at 91 k-points) on 16 vCPUs (AMD EPYC), summing to 96 s.", "Together these used 2.9 vCPU-hours."]}}